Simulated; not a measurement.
{"series": "on hydroxylated rutile SnO₂(110), with 4.7 terminal OH and 4.7 bridging OH per nm²: a precursor of Sn binds at O–H and loses NMe₂ as HNMe₂", "what_changes": "the rest of the precursor", "about": "These values are gathered from the members' own records, and the series may have further members that aren't given here. A pair of members is compared in the methods that have both. The methods disagree on it if two put it in opposite orders, each by more than any stated margin, and it's otherwise too close to tell if one is within that margin. Signs are counted likewise. A percentage is null where the mean size is within the margin. Agreement between methods doesn't show that they're right.", "quantities": [{"quantity": "the barrier from the lowest earlier minimum on the surface to the saddle, in eV", "methods_and_checks": ["Plane-wave PAW DFT on slabs in the DFT code, with no zero-point terms. A learned potential proposed the structures, r²SCAN+rVV10 converged them, and any other method is a single point on those. This sort of step missed our check against measurements. Against 4 measured apparent activation energies, of silanes with silica's OH and of water with Al–CH₃, with zero-point terms added, r²SCAN+rVV10 was off by 0.27 eV on average (31% of their mean size), and too low in 2. On the same structures the error was 0.26 eV (30%) in HSE06-D3(BJ), 0.28 eV (33%) in rev-vdW-DF2, 0.48 eV (56%) in RPBE. Of 5 differences over 0.3 eV between those cases, r²SCAN+rVV10 had the right sign in 3, and was off by 0.45 eV (55%) on average. One reference was measured in supercritical CO₂, and one is our slope through two measured rates. No barrier of a metal precursor, or on a nitride, was checked. As a rough test of energies, one molecule's ligand exchanges in r²SCAN+rVV10 released this share of a whole cycle's measured heat, which includes the film's condensation: 72% for Al₂O₃. RPBE has no dispersion term, so can put a state that dispersion binds, as it does a large adsorbed molecule, far too high. The methods' agreement is therefore also counted without it."], "members": [{"member": "Sn(NMe₂)₄", "note": "Its own record lists a doubt. DFT also found a path with no barrier, whose end or products lie higher.", "r²SCAN+rVV10": 0.1, "HSE06-D3(BJ)": 0.11, "rev-vdW-DF2": 0.01, "RPBE": 0.06}, {"member": "Sn(iPr)(NMe₂)₃", "note": "Its own record lists a doubt.", "r²SCAN+rVV10": 0.06, "HSE06-D3(BJ)": 0.08, "rev-vdW-DF2": 0.04, "RPBE": 0.09}, {"member": "Sn(tBu)(NMe₂)₃", "note": "A path with no barrier was found."}, {"member": "SnMe(NMe₂)₃", "note": "A path with no barrier was found."}], "agreement": {"margin": 0.03, "all methods but RPBE": {"on_each_member's_sign": {"agree": 1, "disagree": 0, "too_close_to_tell": 1}, "on_each_pair's_order": {"agree": 0, "disagree": 0, "too_close_to_tell": 1}}, "all methods": {"on_each_member's_sign": {"agree": 1, "disagree": 0, "too_close_to_tell": 1}, "on_each_pair's_order": {"agree": 0, "disagree": 0, "too_close_to_tell": 1}}, "HSE06-D3(BJ) against r²SCAN+rVV10": {"on_each_member's_sign": {"agree": 2, "disagree": 0}, "on_each_pair's_order": {"agree": 0, "disagree": 0, "too_close_to_tell": 1}, "mean_difference": 0.015, "mean_absolute_difference_as_percent_of_the_mean_size": 18.8, "mean_absolute_difference_in_changes_between_members_as_percent_of_their_mean_size": 25.0}, "rev-vdW-DF2 against r²SCAN+rVV10": {"on_each_member's_sign": {"agree": 1, "disagree": 0, "too_close_to_tell": 1}, "on_each_pair's_order": {"agree": 0, "disagree": 0, "too_close_to_tell": 1}, "mean_difference": -0.055, "mean_absolute_difference_as_percent_of_the_mean_size": 68.8, "mean_absolute_difference_in_changes_between_members_as_percent_of_their_mean_size": 175.0}, "RPBE against r²SCAN+rVV10": {"on_each_member's_sign": {"agree": 2, "disagree": 0}, "on_each_pair's_order": {"agree": 0, "disagree": 0, "too_close_to_tell": 1}, "mean_difference": -0.005, "mean_absolute_difference_as_percent_of_the_mean_size": 43.8, "mean_absolute_difference_in_changes_between_members_as_percent_of_their_mean_size": 175.0}}}, {"quantity": "the largest rise on the whole way from the reactants to the products, any desorption included, in eV", "methods_and_checks": ["Plane-wave PAW DFT on slabs in the DFT code, with no zero-point terms. A learned potential proposed the structures, r²SCAN+rVV10 converged them, and any other method is a single point on those. This sort of step missed our check against measurements. Against 4 measured apparent activation energies, of silanes with silica's OH and of water with Al–CH₃, with zero-point terms added, r²SCAN+rVV10 was off by 0.27 eV on average (31% of their mean size), and too low in 2. On the same structures the error was 0.26 eV (30%) in HSE06-D3(BJ), 0.28 eV (33%) in rev-vdW-DF2, 0.48 eV (56%) in RPBE. Of 5 differences over 0.3 eV between those cases, r²SCAN+rVV10 had the right sign in 3, and was off by 0.45 eV (55%) on average. One reference was measured in supercritical CO₂, and one is our slope through two measured rates. No barrier of a metal precursor, or on a nitride, was checked. As a rough test of energies, one molecule's ligand exchanges in r²SCAN+rVV10 released this share of a whole cycle's measured heat, which includes the film's condensation: 72% for Al₂O₃. RPBE has no dispersion term, so can put a state that dispersion binds, as it does a large adsorbed molecule, far too high. The methods' agreement is therefore also counted without it."], "members": [{"member": "Sn(NMe₂)₄", "note": "Its own record lists a doubt. DFT also found a path with no barrier, whose end or products lie higher.", "r²SCAN+rVV10": 0.83, "HSE06-D3(BJ)": 0.72, "rev-vdW-DF2": 0.7, "RPBE": 0.76}, {"member": "Sn(iPr)(NMe₂)₃", "note": "Its own record lists a doubt.", "r²SCAN+rVV10": 0.61, "HSE06-D3(BJ)": 0.5, "rev-vdW-DF2": 0.49, "RPBE": 0.67}, {"member": "Sn(tBu)(NMe₂)₃", "note": "A path with no barrier was found. The rise from the adsorbed complex is unknown."}, {"member": "SnMe(NMe₂)₃", "note": "A path with no barrier was found. The rise from the adsorbed complex is unknown."}], "agreement": {"margin": 0.03, "all methods but RPBE": {"on_each_member's_sign": {"agree": 2, "disagree": 0}, "on_each_pair's_order": {"agree": 1, "disagree": 0}}, "all methods": {"on_each_member's_sign": {"agree": 2, "disagree": 0}, "on_each_pair's_order": {"agree": 1, "disagree": 0}}, "HSE06-D3(BJ) against r²SCAN+rVV10": {"on_each_member's_sign": {"agree": 2, "disagree": 0}, "on_each_pair's_order": {"agree": 1, "disagree": 0}, "mean_difference": -0.11, "mean_absolute_difference_as_percent_of_the_mean_size": 15.3, "mean_absolute_difference_in_changes_between_members_as_percent_of_their_mean_size": 0.0}, "rev-vdW-DF2 against r²SCAN+rVV10": {"on_each_member's_sign": {"agree": 2, "disagree": 0}, "on_each_pair's_order": {"agree": 1, "disagree": 0}, "mean_difference": -0.125, "mean_absolute_difference_as_percent_of_the_mean_size": 17.4, "mean_absolute_difference_in_changes_between_members_as_percent_of_their_mean_size": 4.5}, "RPBE against r²SCAN+rVV10": {"on_each_member's_sign": {"agree": 2, "disagree": 0}, "on_each_pair's_order": {"agree": 1, "disagree": 0}, "mean_difference": -0.005, "mean_absolute_difference_as_percent_of_the_mean_size": 9.0, "mean_absolute_difference_in_changes_between_members_as_percent_of_their_mean_size": 59.1}}}, {"quantity": "the saddle's energy from the gas, in eV", "methods_and_checks": ["Plane-wave PAW DFT on slabs in the DFT code, with no zero-point terms. A learned potential proposed the structures, r²SCAN+rVV10 converged them, and any other method is a single point on those. This sort of step missed our check against measurements. Against 4 measured apparent activation energies, of silanes with silica's OH and of water with Al–CH₃, with zero-point terms added, r²SCAN+rVV10 was off by 0.27 eV on average (31% of their mean size), and too low in 2. On the same structures the error was 0.26 eV (30%) in HSE06-D3(BJ), 0.28 eV (33%) in rev-vdW-DF2, 0.48 eV (56%) in RPBE. Of 5 differences over 0.3 eV between those cases, r²SCAN+rVV10 had the right sign in 3, and was off by 0.45 eV (55%) on average. One reference was measured in supercritical CO₂, and one is our slope through two measured rates. No barrier of a metal precursor, or on a nitride, was checked. As a rough test of energies, one molecule's ligand exchanges in r²SCAN+rVV10 released this share of a whole cycle's measured heat, which includes the film's condensation: 72% for Al₂O₃. RPBE has no dispersion term, so can put a state that dispersion binds, as it does a large adsorbed molecule, far too high. The methods' agreement is therefore also counted without it."], "members": [{"member": "Sn(NMe₂)₄", "note": "Its own record lists a doubt. DFT also found a path with no barrier, whose end or products lie higher.", "r²SCAN+rVV10": -0.99, "HSE06-D3(BJ)": -1.02, "rev-vdW-DF2": -0.92, "RPBE": 0.47}, {"member": "Sn(iPr)(NMe₂)₃", "note": "Its own record lists a doubt.", "r²SCAN+rVV10": -1.11, "HSE06-D3(BJ)": -1.12, "rev-vdW-DF2": -1.02, "RPBE": 0.67}, {"member": "Sn(tBu)(NMe₂)₃", "note": "A path with no barrier was found."}, {"member": "SnMe(NMe₂)₃", "note": "A path with no barrier was found."}], "agreement": {"margin": 0.03, "all methods but RPBE": {"on_each_member's_sign": {"agree": 2, "disagree": 0}, "on_each_pair's_order": {"agree": 1, "disagree": 0}}, "all methods": {"on_each_member's_sign": {"agree": 0, "disagree": 2}, "on_each_pair's_order": {"agree": 0, "disagree": 1}}, "HSE06-D3(BJ) against r²SCAN+rVV10": {"on_each_member's_sign": {"agree": 2, "disagree": 0}, "on_each_pair's_order": {"agree": 1, "disagree": 0}, "mean_difference": -0.02, "mean_absolute_difference_as_percent_of_the_mean_size": 1.9, "mean_absolute_difference_in_changes_between_members_as_percent_of_their_mean_size": 16.7}, "rev-vdW-DF2 against r²SCAN+rVV10": {"on_each_member's_sign": {"agree": 2, "disagree": 0}, "on_each_pair's_order": {"agree": 1, "disagree": 0}, "mean_difference": 0.08, "mean_absolute_difference_as_percent_of_the_mean_size": 7.6, "mean_absolute_difference_in_changes_between_members_as_percent_of_their_mean_size": 16.7}, "RPBE against r²SCAN+rVV10": {"on_each_member's_sign": {"agree": 0, "disagree": 2}, "on_each_pair's_order": {"agree": 0, "disagree": 1}, "mean_difference": 1.62, "mean_absolute_difference_as_percent_of_the_mean_size": 154.3, "mean_absolute_difference_in_changes_between_members_as_percent_of_their_mean_size": 266.7}}}, {"quantity": "the adsorption energy, in eV", "methods_and_checks": ["Plane-wave PAW DFT on slabs in the DFT code, with no zero-point terms. A learned potential proposed the structures, r²SCAN+rVV10 converged them, and any other method is a single point on those. This sort of step missed our check against measurements. Against 4 measured apparent activation energies, of silanes with silica's OH and of water with Al–CH₃, with zero-point terms added, r²SCAN+rVV10 was off by 0.27 eV on average (31% of their mean size), and too low in 2. On the same structures the error was 0.26 eV (30%) in HSE06-D3(BJ), 0.28 eV (33%) in rev-vdW-DF2, 0.48 eV (56%) in RPBE. Of 5 differences over 0.3 eV between those cases, r²SCAN+rVV10 had the right sign in 3, and was off by 0.45 eV (55%) on average. One reference was measured in supercritical CO₂, and one is our slope through two measured rates. No barrier of a metal precursor, or on a nitride, was checked. As a rough test of energies, one molecule's ligand exchanges in r²SCAN+rVV10 released this share of a whole cycle's measured heat, which includes the film's condensation: 72% for Al₂O₃. RPBE has no dispersion term, so can put a state that dispersion binds, as it does a large adsorbed molecule, far too high. The methods' agreement is therefore also counted without it."], "members": [{"member": "Sn(NMe₂)₄", "note": "Its own record lists a doubt.", "r²SCAN+rVV10": -1.09, "HSE06-D3(BJ)": -1.13, "rev-vdW-DF2": -0.81, "RPBE": 0.76}, {"member": "Sn(iPr)(NMe₂)₃", "note": "Its own record lists a doubt.", "r²SCAN+rVV10": -1.17, "HSE06-D3(BJ)": -1.2, "rev-vdW-DF2": -1.07, "RPBE": 0.58}, {"member": "Sn(tBu)(NMe₂)₃", "r²SCAN+rVV10": -1.08, "HSE06-D3(BJ)": -1.09, "rev-vdW-DF2": -0.97, "RPBE": 0.42}, {"member": "SnMe(NMe₂)₃", "r²SCAN+rVV10": -1.08, "HSE06-D3(BJ)": -1.13, "rev-vdW-DF2": -1.0, "RPBE": 0.32}], "agreement": {"margin": 0.03, "all methods but RPBE": {"on_each_member's_sign": {"agree": 4, "disagree": 0}, "on_each_pair's_order": {"agree": 3, "disagree": 1, "too_close_to_tell": 2}}, "all methods": {"on_each_member's_sign": {"agree": 0, "disagree": 4}, "on_each_pair's_order": {"agree": 1, "disagree": 3, "too_close_to_tell": 2}}, "HSE06-D3(BJ) against r²SCAN+rVV10": {"on_each_member's_sign": {"agree": 4, "disagree": 0}, "on_each_pair's_order": {"agree": 3, "disagree": 0, "too_close_to_tell": 3}, "mean_difference": -0.0325, "mean_absolute_difference_as_percent_of_the_mean_size": 2.9, "mean_absolute_difference_in_changes_between_members_as_percent_of_their_mean_size": 46.4}, "rev-vdW-DF2 against r²SCAN+rVV10": {"on_each_member's_sign": {"agree": 4, "disagree": 0}, "on_each_pair's_order": {"agree": 3, "disagree": 0, "too_close_to_tell": 3}, "mean_difference": 0.143, "mean_absolute_difference_as_percent_of_the_mean_size": 12.9, "mean_absolute_difference_in_changes_between_members_as_percent_of_their_mean_size": 217.9}, "RPBE against r²SCAN+rVV10": {"on_each_member's_sign": {"agree": 0, "disagree": 4}, "on_each_pair's_order": {"agree": 1, "disagree": 2, "too_close_to_tell": 3}, "mean_difference": 1.62, "mean_absolute_difference_as_percent_of_the_mean_size": 147.1, "mean_absolute_difference_in_changes_between_members_as_percent_of_their_mean_size": 571.4}}}, {"quantity": "the reaction energy, in eV", "methods_and_checks": ["Plane-wave PAW DFT on slabs in the DFT code, with no zero-point terms. A learned potential proposed the structures, r²SCAN+rVV10 converged them, and any other method is a single point on those. This sort of step missed our check against measurements. Against 4 measured apparent activation energies, of silanes with silica's OH and of water with Al–CH₃, with zero-point terms added, r²SCAN+rVV10 was off by 0.27 eV on average (31% of their mean size), and too low in 2. On the same structures the error was 0.26 eV (30%) in HSE06-D3(BJ), 0.28 eV (33%) in rev-vdW-DF2, 0.48 eV (56%) in RPBE. Of 5 differences over 0.3 eV between those cases, r²SCAN+rVV10 had the right sign in 3, and was off by 0.45 eV (55%) on average. One reference was measured in supercritical CO₂, and one is our slope through two measured rates. No barrier of a metal precursor, or on a nitride, was checked. As a rough test of energies, one molecule's ligand exchanges in r²SCAN+rVV10 released this share of a whole cycle's measured heat, which includes the film's condensation: 72% for Al₂O₃. RPBE has no dispersion term, so can put a state that dispersion binds, as it does a large adsorbed molecule, far too high. The methods' agreement is therefore also counted without it."], "members": [{"member": "Sn(NMe₂)₄", "note": "Its own record lists a doubt. In RPBE another of its products lies lower.", "HSE06-D3(BJ)": -1.26, "rev-vdW-DF2": -1.05, "RPBE": 0.36}, {"member": "Sn(iPr)(NMe₂)₃", "note": "Its own record lists a doubt.", "r²SCAN+rVV10": -1.22, "rev-vdW-DF2": -1.1, "RPBE": -0.11}, {"member": "Sn(tBu)(NMe₂)₃", "r²SCAN+rVV10": -1.27, "HSE06-D3(BJ)": -1.34, "rev-vdW-DF2": -1.12, "RPBE": -0.01}, {"member": "SnMe(NMe₂)₃", "note": "In RPBE another of its products lies lower.", "r²SCAN+rVV10": -1.31, "HSE06-D3(BJ)": -1.29, "rev-vdW-DF2": -1.09, "RPBE": 0.03}]}]}